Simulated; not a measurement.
{"formula": "ScF3", "space_group": "Pm-3m", "property": "relaxed structure and ground state", "method": {"name": "r²SCAN+D3", "program": "dft", "in_general": "The crystal is relaxed with density functional theory in a plane-wave PAW code, using r²SCAN+D3, with spin. That is r²SCAN, a meta-GGA functional, with the D3(BJ) correction for dispersion forces. DFT starts from a learned potential's guess (PET-MAD or PET-OMat) where that lies near the starting structure, and from the starting structure too where the guess goes far. A few collinear magnetic orders are tried wherever a moment survives, and the relaxation keeps the starting symmetry unless such an order lowers it. All this is at 0 K, for perfectly ordered crystals, without zero-point energy, spin–orbit coupling or a Hubbard U. D3 adds an attraction between pairs of atoms, whose strength goes by their elements and their numbers of neighbours. It is used with Becke–Johnson damping and without its three-body term. D4 has one, but its pair terms differ too, since they depend on charges and have other fitted numbers. In the binding between layers, chains or molecules, that difference outweighed the triples in about half of 38 crystals that we compared. For some elements the pairs' strength can change abruptly with the number of neighbours, which put steps of up to 75 meV per atom in the energies of their measured crystals as we scaled the cells. Such steps turned up with Cr, Mn, Fe, Co, Ni, Ge, Mo, Tc, Ru, Pd, In, Sn, W, Re, Tl and Pb, though seldom with some of them."}, "structure": {"cell": {"a": 4.024}, "sites": [["Sc", "1a", 0, 0, 0], ["F", "3d", 0.5, 0, 0]], "relaxed_in": "r²SCAN+D3", "starting_structure": "a measured one from the Crystallography Open Database", "before_relaxation": {"space_group": "Pm-3m", "cell": {"a": 4.012}, "sites": [["Sc", "1a", 0, 0, 0], ["F", "3d", 0.5, 0, 0]]}}, "values": {"volume_Å3_per_atom": 16.29, "density_g_per_cm3": 2.6, "formation_energy_eV_per_atom": -4.256, "band_gap_eV": 7.01, "least_direct_gap_eV": 7.53, "magnetic_order": "none"}, "measured": ["Measured at 300 K: a = 4.012 Å (Hu et al., Journal of the American Chemical Society, 2014; COD 4127282). The relaxed volume is 0.9% larger."], "notes_on_the_results": {"notes": ["Relaxed ScF₃: space group Pm-3m, 4 atoms in the primitive cell, 16.29 Å³ per atom, 2.60 g/cm³", "Neighbours: Sc has 6 F at 2.01 Å [ScF₆ octahedron]. F has 2 Sc at 2.01 Å (180° apart).", "Formation energy: −4.256 eV per atom, from hcp Sc (space group P6_3/mmc, ferromagnetic in r²SCAN+D3, unlike the real metal; the moments lower it by about 40 meV per atom) and F₂ molecules.", "Magnetism: no moments survive from a start with parallel spins.", "Band gap (r²SCAN+D3): 7.01 eV, indirect, from R to Γ. The least direct gap is 7.53 eV, at Γ."]}, "run_times": {"this_calculation": ["r²SCAN+D3 single point, 2 runs (4 atoms): 1 s (9×9×9 k-mesh) and 3 s (128 k-points, spin-polarised) on 4 vCPUs (Intel Xeon).", "r²SCAN+D3 relaxation (4 atoms, 128 k-points, 4 steps): 3 s on 4 vCPUs (Intel Xeon).", "r²SCAN+D3 single point with band energies, 2 runs (4 atoms, 128 k-points): 1 s (bands at 45 k-points) and 1 s (bands at 4 k-points) on 4 vCPUs (Intel Xeon).", "s-dftd3, D3 dispersion energies at several volumes (4 atoms): 1 s on 4 vCPUs (Intel Xeon).", "Together these used 40 vCPU-seconds."]}}